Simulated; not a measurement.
{"formula": "SrCuInTe3", "space_group": "P2_1/m", "property": "relaxed structure and formation energy", "method": {"name": "r²SCAN+rVV10", "program": "dft"}, "notes": ["The values with spin–orbit coupling rest on a further run, with no atom moved. All the others leave it out.", "The hull is built from a list of measured and predicted phases of these elements, in the same method. Most of those were relaxed by a learned potential and then loosely by DFT, which in a few left the potential's cell as it was.", "In our tests the cohesive energies of 22 transition metals missed by 0.4 eV per atom on average, and a compound carries its elements' errors in proportion.", "A label such as Te1 counts that element's sites, in the structure's order.", "Our list of phases has no other structure of this formula, so none was compared.", "r²SCAN+rVV10 puts Cu's and Ag's filled d levels too high, so such a compound's gap is typically 0.6 to 1.1 eV too narrow, and can close."], "caution": "Some of these results are doubtful; see the notes after them.", "values": {"formation_energy_eV_per_atom": -0.818, "energy_above_hull_meV_per_atom": 84, "cohesive_energy_eV_per_atom": 3.52, "band_gap_eV": 0.19, "gap_is_direct": false, "least_direct_gap_eV": 0.21, "density_g_per_cm3": 6.04, "volume_Å3_per_atom": 29.72, "magnetic_order": "none", "formation_energy_with_spin_orbit_eV_per_atom": -0.812, "band_gap_with_spin_orbit_eV": 0.16, "least_direct_gap_with_spin_orbit_eV": 0.21, "dimensions_of_bonding": 3, "is_polar": false, "nearest_neighbours_Å": {"Cu–Te": 2.58, "In–Te": 2.88, "Sr–Te": 3.34}, "neighbours": {"Sr": "7 Te at 3.34 to 3.50 Å and 1 Cu at 3.39 Å", "Cu": "4 Te (1 at 2.58, 1 at 2.70 and 2 at 2.72 Å) and 2 Cu at 2.60 Å [CuTe₄, with angles of 99, 105, 106 and 121°]", "In": "6 Te at 2.88 to 3.04 Å [InTe₆ octahedron]", "Te1": "1 Cu at 2.70 Å, 2 In at 3.00 Å and 3 Sr (2 at 3.34 and 1 at 3.50 Å)", "Te2": "3 In (1 at 2.88 and 2 at 3.04 Å) and 2 Sr at 3.39 Å", "Te3": "3 Cu (1 at 2.58 and 2 at 2.72 Å), 1 In at 2.91 Å and 2 Sr at 3.38 Å"}, "shortest_distances_of_other_pairs_Å": {"Cu–In": 3.85}, "lowest_mixture_of_other_formulas": [{"formula": "CuInTe2", "space_group": "I-42d", "share_of_atoms": 0.667, "formation_energy_eV_per_atom": -0.333, "structure_is_from": "the Materials Project"}, {"formula": "SrTe", "space_group": "Fm-3m", "share_of_atoms": 0.333, "formation_energy_eV_per_atom": -2.04, "structure_is_from": "the Materials Project"}], "energy_above_that_mixture_meV_per_atom": 84}, "structure": {"cell": {"a": 9.073, "b": 4.325, "c": 9.345, "beta": 103.49}, "sites": [["Sr", "2e", 0.1765, 0.25, 0.246], ["Cu", "2e", 0.061, 0.25, 0.5655], ["In", "2e", 0.6655, 0.25, 0.1501], ["Te", "2e", 0.1081, 0.25, 0.8617], ["Te", "2e", 0.566, 0.25, 0.8345], ["Te", "2e", 0.7698, 0.25, 0.4692]], "relaxed_in": "r²SCAN+rVV10", "before_relaxation": {"source": "a calculated one from the Open Quantum Materials Database", "space_group": "P2_1/m", "cell": {"a": 9.058, "b": 4.376, "c": 9.438, "beta": 102.98}, "sites": [["Sr", "2e", 0.1804, 0.25, 0.2535], ["Cu", "2e", 0.061, 0.25, 0.5691], ["In", "2e", 0.6697, 0.25, 0.1462], ["Te", "2e", 0.1025, 0.25, 0.8639], ["Te", "2e", 0.5657, 0.25, 0.8336], ["Te", "2e", 0.7673, 0.25, 0.4658]]}}, "notes_on_the_results": {"notes": ["DFT reaches this structure both by itself and after a learned potential has taken the relaxation's first steps. No distortion of lower symmetry was looked for, except any that an order of spins or orbitals brings, so the crystal may be unstable against one.", "With a gap as narrow as this crystal's, r²SCAN+rVV10 can put the wrong valley lowest, as it does in Ge.", "Through its 7 Te, Sr shares faces with 2 Sr, edges with 2 Sr, 3 Cu and 4 In, and corners with 3 Cu and 6 In. Through its 4 Te, Cu shares edges with 3 Sr, 2 Cu and 2 In, and corners with 3 Sr, 2 Cu (Cu–Te–Cu 106°) and 1 In. Through its 6 Te, In shares edges with 4 Sr, 2 Cu and 4 In, and corners with 6 Sr and 1 Cu.", "The formation energy is relative to fcc Sr (ferromagnetic in r²SCAN+rVV10, unlike the real metal; the moments lower that metal by about 8 meV per Sr atom), fcc Cu, fcc In and trigonal Te.", "No moments survive from a start with parallel spins.", "The band gap is indirect, from Γ to the zone-boundary point k = (0, 0, 0.5). The least direct gap lies at the zone-boundary point k = (0, 0, 0.5). Here k is in the reciprocal axes of the conventional cell.", "Spin–orbit coupling changes the gap by at most a third, and on average narrows the direct gaps by under a third of the least one, so the bands are taken not to be inverted by it."], "on_the_method": {"known_error": "On compounds with a large volume per atom in our tests, it missed measured formation enthalpies by 0.06 eV per atom and volumes by 1.7% on average. Its competing phases and elements may have used any of our builds. Put on one zero, their energies agreed within 0.13 meV per atom in nine of ten, but about one magnetic run in fifty ended in another state."}}, "run_times": {"relaxation_and_ground_state": ["The learned potential PET-MAD, first guess at the structure, which DFT may not use (12 atoms): 13 s on 4 vCPUs (AMD EPYC).", "r²SCAN+rVV10 single point, 5 runs (12 atoms): from 11 s (36 k-points, light settings) to 22 s (24 k-points, spin-polarised) on 4 vCPUs (AMD EPYC), summing to 83 s.", "r²SCAN+rVV10 single point, 3 runs (12 atoms): from 8 s (100 k-points) to 11 s (128 k-points) on 16 vCPUs (AMD EPYC), summing to 30 s.", "r²SCAN+rVV10 relaxation, 2 runs (12 atoms): 9 s (24 k-points, 5 steps) and 14 s (48 k-points, 7 steps) on 16 vCPUs (AMD EPYC).", "r²SCAN+rVV10 single point with band energies, 2 runs (12 atoms, 72 k-points): 10 s (bands at 21 k-points) and 16 s (bands at 135 k-points) on 16 vCPUs (AMD EPYC).", "r²SCAN+rVV10+SOC single point with band energies, 2 runs (12 atoms, 36 k-points): 21 s (with a search for the band edges over many further k-points) and 22 s (bands at 13 k-points) on 16 vCPUs (AMD EPYC).", "Together these used 39 vCPU-minutes."]}}